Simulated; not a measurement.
{"formula": "LaYPd4Ga2", "space_group": "P-6m2", "property": "optical response and colour of a metal", "method": {"name": "r²SCAN", "program": "dft", "known_error": "In our tests on 21 metals, its reflectance near 633 nm missed the measured one by 4 percentage points in the median, but by 19 to 28 in copper, TiN and AuAl₂, and in an earlier test by 38 in VN."}, "notes": ["The spectrum is that of independent particles, without local fields or spin–orbit coupling. The free electrons' damping isn't calculated, but taken as 0.1 eV. The transitions between bands are smeared by 0.1 eV, and their lifetimes, which would smooth peaks and dips, are left out.", "A reflectance is a flat surface's at normal incidence, and the colour is that of its mirror reflection in daylight. They and ε are means over polarisations. The film is free-standing and has that mean ε, and the sunlight is AM1.5G. The sphere is far smaller than the wavelength, and a value for a range is a mean over photon energy. The dip is the lowest clear local minimum from 390 to 750 nm, and its place is only rough.", "r²SCAN misplaces the f levels of La, so the transitions from or to them are unreliable.", "The lowest plasmon is taken as the first energy at which ε₁ rises through zero with an ε₂ under 2, or under 5 if that zero is sharp. The strongest peak of energy loss can lie far higher. Over 8 eV ε₁ often grazes zero, so the plasmon can be many eV wide, and another zero could have counted. Its energy hasn't been tested against measurement."], "caution": "The crystal's structure or ground state is in some doubt; see the notes after the results.", "values": {"unscreened_plasma_energy_of_free_electrons_eV": 4.8, "least_unscreened_plasma_energy_over_polarisations_eV": 3.23, "polarisation_of_plasmon_and_onset": "across c", "lowest_plasmon_eV": 12.2, "interband_onset_eV": null, "reflectance_percent": {"450 nm": 38, "550 nm": 34, "633 nm": 61, "650 nm": 64}, "permittivity_at_633_nm": {"ε1": -5.9, "ε2": 7.6}, "dip_in_reflectance": {"wavelength_nm": 520, "reflectance_percent": 32}, "interband_ε2": {"0.5 eV": 88, "0.75 eV": 37, "1 eV": 25, "1.25 eV": 14, "1.5 eV": 11, "2 eV": 6.7, "3 eV": 9.5, "5 eV": 7.5}, "plasmonic_quality_−ε1/ε2_at_633_nm": 0.78, "colour_CIELAB": {"L*": 70, "a*": 19, "b*": 3, "C*": 19}, "sunlight_absorbed_by_an_opaque_piece_percent": 38, "daylight_through_a_10_nm_film_percent": 52, "width_of_hyperbolic_range_eV": 0.0, "absorption_of_a_small_sphere_in_water_um2_per_um3": {"400 to 700 nm": 25, "700 to 1350 nm": 5.1}, "mean_interband_ε2_from_800_to_2500_nm": 28}, "structure": {"cell": {"a": 4.404, "c": 9.322}, "sites": [["La", "1a", 0, 0, 0], ["Y", "1d", "1/3", "2/3", 0.5], ["Pd", "2g", 0, 0, 0.3342], ["Pd", "2h", "1/3", "2/3", 0.1873], ["Ga", "2i", "2/3", "1/3", 0.2634]], "relaxed_in": "r²SCAN", "starting_structure": "a calculated one from the Open Quantum Materials Database"}, "ground_state": {"method": "r²SCAN", "program": "dft", "energy_above_hull_meV_per_atom": 22, "magnetic_order": "none"}, "notes_on_the_results": {"notes": ["The free electrons' plasma energy is 4.80 eV (5.4 across c and 3.2 along c). The plasmon is given for light polarised across c, where the crystal conducts best. That polarisation's ε₁ first rises through zero at 2.24 eV, but with an ε₂ of 5.9 that is too damped to count as a plasmon. The lowest zero that is sharp, or has little loss, is the plasmon at 12.20 eV.", "Up to 8 eV, the mean ε₂ of the transitions between bands has a local peak of 11 at 3.3 eV. For light polarised across c, the ε₂ of the transitions between bands is already over 1 at 0.3 eV, the lowest energy that is looked at, so no onset is given. A clear window, in which it stays under 1 just above the plasmon, is looked for only where the plasmon lies under 5 eV.", "Between 0.5 and 5 eV, a small sphere of it in water absorbs with its most prominent peak at 2.12 eV, where its cross-section for each volume is 38 μm² per μm³ and ε is −2.2 + 5.2i for the polarisation that absorbs most. By 5 eV that cross-section has risen further, to 64. The sphere's plasmon needs ε₁ near −3.5 and a small ε₂.", "From 6.73 eV to 7.65 eV, ε₁ is negative for one polarisation and positive for another, and that is the widest of several such stretches. But to count as hyperbolic it has to be larger in size than ε₂ in both, and no such range is 0.05 eV wide. Within that stretch it comes nearest at 7.00 eV, where ε is −1.2 + 3.6i across c and 0.90 + 4.5i along c.", "The remaining notes are on the crystal's structure and ground state.", "Another structure of this formula, one built by analogy with a form of CeYPd₄Ga₂, in space group Pmc2_1, lies 16 meV per atom below the crystal."]}, "run_times": {"this_property": ["r²SCAN single point with independent-particle optics (8 atoms, 500 k-points, 144 bands, k·p interpolation between the k-points): 99 s on 4 vCPUs (AMD EPYC)."]}}